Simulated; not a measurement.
{"formula": "Ce2Rh2Ga", "space_group": "C2/c", "property": "Bader charges", "method": {"name": "r²SCAN, with Bader's analysis of the density", "program": "our DFT code", "known_error": "In our tests on over 100 crystals, our DFT code's and VASP's mean charges of an element differed by 0.01 e in the median, and by about 0.3 e at most, in perchlorates, where our DFT code's match a calculation with all the electrons."}, "notes": ["A Bader charge is not an oxidation state: in a salt it's usually smaller, and in an alloy it also counts how the atoms share the space.", "Our own script averages the atoms' charges, and gives any maximum of the density on a bond between two like atoms of a non-metal or metalloid to those atoms.", "Electrons between the atoms, as in an electride, count as an atom's unless the density has a maximum there.", "The remaining notes are on the crystal's structure and ground state.", "r²SCAN leaves the 4f electron of trivalent Ce at the Fermi level, which can make an insulator a metal. A partly filled 4f shell has several states in r²SCAN, and a calculation can end in one that is up to 0.1 eV per atom above the lowest.", "r²SCAN can give a metal moments that are too large, or that the real one lacks, and can choose the wrong order."], "caution": "The crystal's structure or ground state is in some doubt; see the notes after the results.", "structure": {"cell": {"a": 10.109, "b": 5.401, "c": 7.979, "beta": 106.43}, "sites": [["Ce", "8f", 0.1464, 0.1639, 0.1467], ["Rh", "8f", 0.1309, 0.3627, 0.5149], ["Ga", "4e", 0, 0.6487, 0.25]], "relaxed_in": "r²SCAN", "starting_structure": "a calculated one from the Open Quantum Materials Database"}, "values": {"mean_charges_e": {"Ce": 1.31, "Rh": -1.16, "Ga": -0.29}, "mean_basin_volumes_Å3": {"Ce": 20.9, "Rh": 21.9, "Ga": 19.1}}, "ground_state": {"method": "r²SCAN", "program": "our DFT code", "energy_above_hull_meV_per_atom": 23, "magnetic_order": "ferromagnetic", "kind_of_order_is_decided_in_this_method": false}, "notes_on_the_results": {"notes": ["The remaining notes are on the crystal's structure and ground state.", "The magnetic order is undecided, since the lowest states are too close to rank with confidence."]}, "run_times": {"this_property": ["Our DFT code, r²SCAN single point with Bader charges (10 atoms, 400 k-points, spin-polarised): 7.8 min on 16 vCPUs (AMD EPYC)."]}}